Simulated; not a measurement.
{"material": "amorphous SiO₂/largely crystalline HfO₂ with an oxide layer of 50% Lu and 50% Nd", "family": "dipole layers between amorphous silica and largely crystalline hafnia", "design": {"dopant": "Lu", "codopant": "Nd", "share": 50}, "added_cations_1e14_per_cm2": {"Lu": 3.63, "Nd": 3.63}, "method": "Learned potentials made this structure. NEP89 quenched the two films, and PET-MAD relaxed them, and then, with every mass set to 25 u, melted the middle of the stack at 5000 K, held it at 3200 K for 4.5 ps, cooled it to 1400 K in 9 ps and then to 100 K, and relaxed it. r²SCAN in our DFT code at 500 eV (PAW, Γ point, dipole correction) then relaxed it for up to 12 steps, towards 0.12 eV/Å. Atoms tagged 0 stayed where the potentials put them, and those tagged 2 moved as one body. The undoped stacks' and crystalline oxides' values were calculated beforehand in our DFT code, with the same PAW files. A threshold shift is the vacuum step of a blank, which is the same stack with a layer of HfO₂, less this stack's. The learned potential is poor for open 4f shells, so it melted La in place of Nd, and only the DFT relaxation tells the two apart. There Nd is trivalent, with its 4f electrons held in the core, so their levels are left out of the gap.", "check_against_measurements": "This method missed its check: for six elements, differences between mean shifts were 0.32 V off, where 0.25 was allowed and predicting no change gives 0.44. That supports a large change's direction, and not its size. The other quantities are unchecked. No measured shift was compared for Lu. No measured shift was compared for Nd.", "limits": "There is no silicon channel, gate metal or fixed charge, and the layer was put at the interface by hand. The potentials have no explicit long-range electrostatics. PET-MAD's energies favour large dipoles more than r²SCAN's do, so it probably exaggerates differences between layers. The slab's free faces can set its gap. The melt's height is fixed by an assumed volume for each oxide, which the added thickness mostly repeats.", "note": "This is one small glass. Its step scatters from glass to glass by 0.6 to 1.2 V, depending on the layer, so only the mean of many is a prediction. A state's shares are as our DFT code divides it among the atoms, and another division would give other shares.", "caution": "Some of these results are doubtful; see the notes after them.", "zero_of_the_shifts": "The blank only adds HfO₂ to HfO₂, which should shift nothing, yet its vacuum step lies 0.26 ± 0.05 V from that of the stack with no layer, for an unknown cause. So the zero of these shifts is unsure by about that much, and those from the blank were mostly more negative than the measured ones.", "threshold_shift_of_all_cells_V": {"mean": -0.295, "standard_error": 0.064, "cells": 128, "mean_from_the_stack_with_no_layer": -0.03}, "r2SCAN": {"vacuum_step_hafnia_less_silica_eV": -1.663, "slab_gap_eV": 3.244, "highest_filled_state_shares": {"O": 0.91, "Si": 0.01, "Hf": 0.0, "Nd": 0.01, "Lu": 0.07}, "lowest_empty_state_shares": {"O": 0.39, "Si": 0.0, "Hf": 0.61, "Nd": 0.0, "Lu": 0.0}, "threshold_shift_V": 0.889, "largest_force_left_eV_per_angstrom": 0.115, "dopants": {"Lu": {"effective_coordination_number": 4.96, "oxygen_bond_angstrom": 2.204, "share_of_its_oxygens_on_Si": 0.47, "share_of_its_oxygens_on_Hf": 0.29}, "Nd": {"effective_coordination_number": 5.6, "oxygen_bond_angstrom": 2.401, "share_of_its_oxygens_on_Si": 0.3, "share_of_its_oxygens_on_Hf": 0.6}}, "Si_O_Si_bridges": 44, "oxygens_on_one_Si": 9, "O_O_bonds": 0}, "structure_from_the_learned_potentials": {"cell_angstrom": [10.5, 10.5, 29.0], "elements": "O O O O O O Si O O O O Si O Si O O O O O O Si Si O O O Si O O Si Si O O Si O O O Si Si O O O Si O Si O Si O O O O O Si Si Si O O Si Si O Si O Si O Si O O O Si O O O Si O O O Hf O O O Hf Hf Hf O O O Hf Hf O O O O O O O O O O O Hf O O Hf O Hf O Hf O O Hf Hf O O Hf O O Hf Hf Hf O O O O O Hf Hf Hf O O O O O O Hf O O O Hf Hf O O Hf Hf O O Nd Nd O Lu O O Lu O Nd Lu O O O Lu O O Nd O O O", "tags": "10001101011011010100010001101011110100110100101110011000110110110010001012112222121121221212222111111221211221212112211222212111121221121112221211111111111111111111", "positions_angstrom": [[7.684, 5.115, 14.443], [0.661, 9.747, 8.013], [6.392, 0.08, 5.749], [7.056, 6.276, 7.638], [8.333, 1.864, 11.744], [6.559, 4.446, 9.535], [3.548, 4.322, 8.26], [8.951, 2.27, 14.748], [1.014, 5.761, 5.39], [1.902, 9.366, 10.571], [1.178, 4.316, 16.736], [2.032, 4.522, 5.689], [3.036, 7.094, 11.405], [6.775, 9.695, 9.695], [0.21, 8.219, 5.895], [8.884, 2.031, 9.312], [8.786, 9.761, 6.738], [3.516, 5.399, 9.446], [6.623, 9.384, 8.163], [3.448, 2.837, 8.908], [7.683, 5.137, 8.569], [2.516, 3.415, 16.638], [4.848, 4.446, 7.291], [6.923, 8.059, 5.813], [3.56, 4.6, 5.038], [10.198, 6.425, 9.381], [4.873, 5.212, 11.623], [0.083, 6.417, 7.802], [1.548, 10.341, 9.296], [8.781, 2.547, 7.763], [5.801, 8.856, 10.681], [2.322, 4.515, 11.739], [2.583, 8.594, 11.842], [2.885, 2.779, 15.245], [0.452, 0.403, 5.635], [0.592, 5.311, 10.129], [10.4, 6.648, 6.192], [6.131, 1.59, 6.316], [10.316, 5.075, 12.743], [9.276, 8.405, 12.504], [1.228, 3.154, 5.24], [0.683, 4.478, 11.536], [7.602, 1.926, 6.875], [0.953, 1.858, 6.201], [10.35, 7.862, 10.132], [5.069, 4.354, 5.684], [8.668, 5.947, 9.559], [6.557, 0.773, 10.004], [5.939, 2.868, 11.589], [2.431, 1.623, 6.811], [10.278, 2.245, 7.256], [9.9, 1.619, 10.576], [6.786, 1.484, 11.445], [3.51, 1.493, 8.003], [5.62, 2.829, 5.364], [5.017, 1.381, 7.469], [5.555, 9.288, 12.223], [6.238, 4.444, 11.145], [8.871, 6.285, 5.705], [3.384, 5.557, 11.054], [0.798, 1.202, 9.724], [7.275, 6.494, 6.047], [7.457, 5.089, 11.939], [9.49, 8.946, 11.013], [2.263, 4.556, 7.301], [8.531, 4.134, 7.631], [8.238, 9.202, 10.064], [10.399, 9.663, 6.568], [6.222, 5.468, 5.292], [3.064, 0.186, 8.812], [1.84, 0.902, 13.292], [7.186, 9.444, 6.628], [5.897, 1.386, 18.22], [4.02, 10.289, 23.95], [4.012, 6.716, 20.314], [9.073, 7.954, 19.809], [9.257, 2.642, 21.949], [7.517, 7.849, 23.905], [7.523, 10.291, 23.953], [5.768, 3.89, 23.533], [7.66, 5.243, 18.508], [7.519, 1.231, 22.428], [7.174, 4.045, 17.014], [8.671, 1.721, 18.006], [4.018, 2.596, 23.9], [2.353, 2.774, 19.847], [4.023, 6.476, 22.427], [9.27, 0.112, 22.139], [9.628, 4.389, 18.856], [4.017, 5.039, 23.958], [0.479, 6.982, 16.474], [2.263, 2.636, 21.947], [0.523, 5.036, 23.962], [9.265, 7.89, 21.947], [5.772, 0.113, 22.136], [5.798, 6.251, 18.388], [3.805, 4.413, 16.972], [4.14, 9.168, 19.804], [5.78, 2.489, 19.871], [7.572, 6.622, 20.269], [3.94, 1.435, 20.279], [5.772, 9.141, 23.525], [5.766, 2.639, 21.945], [3.92, 5.444, 18.684], [7.518, 5.04, 23.962], [9.166, 2.615, 19.71], [8.021, 7.818, 15.363], [0.513, 2.594, 23.903], [9.267, 3.89, 23.537], [5.762, 7.982, 19.714], [5.771, 5.36, 22.143], [1.933, 4.642, 19.333], [7.52, 6.479, 22.433], [7.332, 3.818, 19.858], [1.971, 9.36, 18.28], [2.274, 9.138, 23.525], [0.524, 6.473, 22.43], [7.6, 2.097, 16.087], [5.966, 2.507, 15.028], [2.279, 7.885, 21.941], [7.512, 2.597, 23.905], [4.027, 7.846, 23.898], [9.271, 5.364, 22.15], [2.396, 8.105, 19.703], [4.02, 1.227, 22.425], [0.588, 5.665, 18.068], [0.488, 7.116, 20.045], [7.56, 1.308, 20.304], [0.529, 1.861, 20.195], [0.528, 7.844, 23.897], [7.436, 0.045, 16.324], [2.271, 5.358, 22.14], [9.271, 9.142, 23.53], [4.61, 7.108, 15.574], [5.992, 9.021, 17.907], [0.521, 10.285, 23.956], [7.483, 0.011, 18.415], [9.545, 8.364, 16.498], [4.324, 3.86, 19.782], [2.268, 0.11, 22.136], [0.519, 1.226, 22.43], [2.269, 3.889, 23.533], [4.084, 9.943, 15.639], [5.772, 7.888, 21.941], [2.475, 8.047, 15.652], [5.618, 4.804, 15.334], [2.528, 2.278, 17.864], [8.767, 3.683, 13.206], [7.409, 9.168, 20.04], [9.038, 6.757, 18.099], [0.285, 10.185, 13.508], [9.959, 0.028, 11.335], [3.836, 1.246, 13.933], [5.994, 8.762, 15.674], [6.241, 8.335, 13.315], [1.661, 8.533, 13.161], [0.277, 9.466, 15.472], [7.957, 6.903, 13.347], [3.94, 9.403, 12.371], [2.504, 6.804, 18.112], [3.829, 0.158, 17.921], [0.007, 2.96, 11.383], [9.255, 9.336, 18.292], [6.078, 0.366, 12.472]]}, "structure_after_r2SCAN": {"cell_angstrom": [10.5, 10.5, 29.0], "elements": "O O O O O O Si O O O O Si O Si O O O O O O Si Si O O O Si O O Si Si O O Si O O O Si Si O O O Si O Si O Si O O O O O Si Si Si O O Si Si O Si O Si O Si O O O Si O O O Si O O O Hf O O O Hf Hf Hf O O O Hf Hf O O O O O O O O O O O Hf O O Hf O Hf O Hf O O Hf Hf O O Hf O O Hf Hf Hf O O O O O Hf Hf Hf O O O O O O Hf O O O Hf Hf O O Hf Hf O O Nd Nd O Lu O O Lu O Nd Lu O O O Lu O O Nd O O O", "tags": "10001101011011010100010001101011110100110100101110011000110110110010001012112222121121221212222111111221211221212112211222212111121221121112221211111111111111111111", "positions_angstrom": [[7.709, 4.98, 14.401], [0.661, 9.747, 8.013], [6.392, 0.08, 5.749], [7.056, 6.276, 7.638], [8.33, 1.782, 11.755], [6.542, 4.412, 9.496], [3.548, 4.322, 8.26], [8.97, 2.058, 14.636], [1.014, 5.761, 5.39], [1.918, 9.321, 10.564], [1.227, 4.062, 16.487], [2.032, 4.522, 5.689], [3.086, 7.055, 11.389], [6.781, 9.591, 9.696], [0.21, 8.219, 5.895], [8.889, 2.034, 9.312], [8.786, 9.761, 6.738], [3.511, 5.396, 9.444], [6.623, 9.384, 8.163], [3.448, 2.837, 8.908], [7.683, 5.137, 8.569], [2.584, 3.184, 16.376], [4.848, 4.446, 7.291], [6.923, 8.059, 5.813], [3.56, 4.6, 5.038], [10.2, 6.38, 9.369], [4.852, 5.076, 11.615], [0.083, 6.417, 7.802], [1.558, 10.321, 9.3], [8.781, 2.547, 7.763], [5.708, 8.776, 10.588], [2.275, 4.525, 11.749], [2.584, 8.535, 11.834], [2.984, 2.66, 14.951], [0.452, 0.403, 5.635], [0.569, 5.22, 10.068], [10.4, 6.648, 6.192], [6.131, 1.59, 6.316], [10.228, 5.106, 12.664], [9.334, 8.367, 12.499], [1.228, 3.154, 5.24], [0.646, 4.46, 11.507], [7.602, 1.926, 6.875], [0.953, 1.858, 6.201], [10.395, 7.8, 10.132], [5.069, 4.354, 5.684], [8.659, 5.941, 9.572], [6.643, 0.67, 9.998], [5.912, 2.74, 11.504], [2.431, 1.623, 6.811], [10.278, 2.245, 7.256], [9.905, 1.583, 10.553], [6.798, 1.379, 11.439], [3.51, 1.493, 8.003], [5.62, 2.829, 5.364], [5.017, 1.381, 7.469], [5.555, 9.154, 12.15], [6.213, 4.321, 11.097], [8.871, 6.285, 5.705], [3.381, 5.51, 11.053], [0.821, 1.191, 9.738], [7.275, 6.494, 6.047], [7.443, 4.922, 11.9], [9.502, 8.869, 10.99], [2.263, 4.556, 7.301], [8.531, 4.134, 7.631], [8.185, 8.971, 10.102], [10.399, 9.663, 6.568], [6.222, 5.468, 5.292], [3.064, 0.186, 8.812], [1.858, 0.742, 13.146], [7.186, 9.444, 6.628], [5.906, 1.212, 17.952], [4.014, 10.085, 23.682], [3.99, 6.504, 20.054], [9.064, 7.734, 19.558], [9.25, 2.438, 21.68], [7.51, 7.645, 23.636], [7.516, 10.088, 23.685], [5.761, 3.686, 23.264], [7.65, 5.031, 18.254], [7.512, 1.028, 22.159], [7.042, 3.812, 16.827], [8.67, 1.508, 17.769], [4.011, 2.392, 23.632], [2.355, 2.545, 19.565], [4.016, 6.272, 22.158], [9.263, -0.092, 21.871], [9.614, 4.158, 18.548], [4.01, 4.836, 23.69], [0.48, 6.76, 16.22], [2.256, 2.432, 21.679], [0.516, 4.832, 23.694], [9.258, 7.686, 21.679], [5.765, -0.091, 21.867], [5.799, 6.056, 18.16], [3.868, 4.167, 16.755], [4.114, 8.947, 19.584], [5.784, 2.308, 19.601], [7.567, 6.402, 20.018], [3.946, 1.212, 19.999], [5.765, 8.937, 23.257], [5.759, 2.436, 21.676], [3.937, 5.225, 18.433], [7.511, 4.837, 23.694], [9.166, 2.411, 19.444], [8.029, 7.668, 15.206], [0.506, 2.39, 23.635], [9.26, 3.687, 23.269], [5.749, 7.774, 19.472], [5.764, 5.156, 21.874], [1.93, 4.404, 19.068], [7.513, 6.276, 22.164], [7.344, 3.617, 19.617], [2.048, 9.063, 17.901], [2.267, 8.934, 23.257], [0.517, 6.27, 22.162], [7.535, 1.885, 15.885], [5.974, 2.317, 14.718], [2.272, 7.681, 21.672], [7.505, 2.394, 23.637], [4.02, 7.643, 23.63], [9.264, 5.16, 21.882], [2.388, 7.867, 19.408], [4.013, 1.023, 22.157], [0.594, 5.412, 17.776], [0.492, 6.91, 19.796], [7.547, 1.097, 20.042], [0.527, 1.645, 19.933], [0.521, 7.64, 23.629], [7.403, -0.156, 16.111], [2.264, 5.154, 21.872], [9.264, 8.939, 23.262], [4.599, 6.886, 15.384], [5.944, 8.851, 17.703], [0.514, 10.081, 23.688], [7.487, -0.198, 18.19], [9.57, 8.164, 16.308], [4.306, 3.649, 19.553], [2.261, -0.094, 21.868], [0.512, 1.022, 22.162], [2.262, 3.686, 23.264], [4.092, 9.788, 15.491], [5.766, 7.685, 21.672], [2.446, 7.926, 15.545], [5.58, 4.59, 15.097], [2.593, 2.018, 17.583], [8.786, 3.558, 13.165], [7.398, 8.945, 19.804], [9.038, 6.55, 17.857], [0.259, 10.131, 13.46], [9.918, -0.034, 11.237], [3.899, 0.996, 13.82], [5.97, 8.525, 15.479], [6.286, 8.158, 13.163], [1.67, 8.425, 13.15], [0.306, 9.329, 15.387], [8.073, 6.724, 13.235], [3.954, 9.318, 12.38], [2.506, 6.543, 17.839], [3.894, -0.067, 17.766], [-0.017, 2.927, 11.402], [9.262, 9.144, 18.09], [6.086, 0.231, 12.434]]}, "notes_on_the_results": {"known_limit": "Where our DFT code holds a lanthanide's 4f shell in the core, it uses pslibrary's PAW files with an added f projector. That projector was set by agreement with VASP, so a repeat in VASP isn't wholly independent. "}, "run_times": ["melt and quench of 2 cells with the learned potential PET-MAD, 64 runs (164 atoms): 2,451 to 6,297 s each on 4 vCPUs (AMD EPYC, Intel Xeon).", "r²SCAN relaxation in our DFT code, 128 runs (164 atoms): 128 to 1,250 s each on 16 vCPUs (AMD EPYC, Intel Xeon).", "HSE06 single point in our DFT code, 4 runs (164 atoms): 422 to 1,020 s each on 16 vCPUs (AMD EPYC, Intel Xeon)."]}